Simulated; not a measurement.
{"formula": "PbCd2Br6", "space_group": "C2/m", "property": "one free layer's structure and bands, and the energy to peel it off the crystal", "method": {"name": "r²SCAN+rVV10, with HSE06 for the gap that is marked so", "program": "dft", "known_error": "In our tests its exfoliation energies lay within the wide scatter of measurements for three crystals and 35% under the one measurement for a fourth, the gaps of 11 monolayers were on average a fifth narrower than tunnelling spectra give on a substrate (which itself narrows them), and the ionisation energies of three dichalcogenides were within 0.15 eV of the usual values on a substrate, so that with the narrow gaps their affinities came out 0.4 to 0.6 eV too large, while wide-gap BN's ionisation energy was 1.5 eV too small. Those tests were all without HSE06."}, "notes": ["Here k is in the reciprocal vectors of the layer's cell.", "The layer's other figures leave out spin–orbit coupling.", "The shortest contact between the crystal's layers is Br–Br.", "The layer was relaxed with about 14 Å of vacuum between its images, keeping its symmetry, and wasn't tested for distortions or unstable vibrations. Its cell is converged to about 0.3% by its stress, with any steps made between relaxations in fixed cells.", "The space group and the ground state are the bulk crystal's, as are the sizes of the errors in the later notes, though their warnings about the method hold for the layer too.", "The remaining notes are on the crystal's structure and ground state.", "Without spin–orbit coupling, the gap in r²SCAN+rVV10 of a halide of Tl or Pb is typically about 10% too narrow."], "caution": "Some of these results are doubtful; see the notes after them.", "structure": {"free_layer": {"layer_group_in_its_standard_setting": "c2/m11", "cell": {"a": 4.074, "b": 10.979, "gamma": 100.69}, "columns": ["element", "x", "y", "height_Å"], "atoms": [["Pb", 0.0, 0.0, 0.0], ["Cd", 0.6705, 0.341, -0.009], ["Cd", 0.3295, 0.659, 0.009], ["Br", 0.5673, 0.1346, -1.686], ["Br", 0.8802, 0.7605, -1.581], ["Br", 0.2234, 0.4468, -1.55], ["Br", 0.7766, 0.5532, 1.55], ["Br", 0.1198, 0.2395, 1.581], ["Br", 0.4327, 0.8654, 1.686]], "relaxed_in": "r²SCAN+rVV10"}, "bulk_crystal": {"cell": {"a": 17.142, "b": 4.09, "c": 8.072, "beta": 99.1}, "sites": [["Pb", "2a", 0, 0, 0], ["Cd", "4i", 0.3301, 0, 0.6578], ["Br", "4i", 0.1669, 0, 0.5796], ["Br", "4i", 0.1774, 0, 0.1074], ["Br", "4i", 0.4942, 0, 0.7249]], "relaxed_in": "r²SCAN+rVV10", "starting_structure": "a calculated one from the Alexandria database"}}, "values": {"exfoliation_energy_meV_per_Å2": 11.5, "exfoliation_energy_meV_per_atom": 56, "exfoliation_energy_from_a_better_stacking_meV_per_Å2": 11.9, "layer_band_gap_eV": 3.72, "layer_gap_is_direct": false, "layer_least_direct_gap_eV": 3.89, "layer_valence_top_at": "a point near k = (0.2, −0.1)", "layer_conduction_bottom_at": "Γ", "layer_band_gap_hse06_eV": 4.24, "layer_band_gap_with_spin_orbit_eV": 3.32, "layer_ionisation_energy_eV": 7.16, "layer_electron_affinity_eV": 3.44, "layer_magnetic_order": "none", "layer_thickness_between_outermost_nuclei_Å": 3.37, "layer_strain_when_freed_percent": {"least": -0.4, "greatest": -0.1}, "layer_spacing_in_the_crystal_Å": 6.32, "shortest_contact_between_layers_Å": 3.67}, "ground_state": {"method": "r²SCAN+rVV10", "program": "dft", "energy_above_hull_meV_per_atom": 26, "magnetic_order": "none"}, "notes_on_the_results": {"notes": ["By an estimate from runs of rigid layers, the crystal would gain 0.5 meV/Å² by sliding its layers to another stacking.", "Where the edges lie is less sure than the gap, since other valleys may come close.", "In HSE06, by the DFT code, at the same positions and without spin–orbit coupling, the layer's gap is 4.24 eV, indirect by 0.18 eV. The crystal's gap in HSE06 is 3.63 eV.", "In the DFT code's r²SCAN+rVV10, the layer's gap is 3.32 eV with spin–orbit coupling and 3.72 eV without."]}, "run_times": {"this_property": ["r²SCAN+rVV10 single point, 6 runs (9 atoms): from 9 s to 16 s (both of those: 90 k-points) on 4 vCPUs, summing to 71 s.", "r²SCAN+rVV10 single point, 5 runs (9 atoms, 90 k-points): 6 to 7 s each on 16 vCPUs, summing to 31 s.", "r²SCAN+rVV10 relaxation in a fixed cell, 4 runs (9 atoms, 18 k-points, cell with vacuum, 4 steps): 7 to 12 s each on 16 vCPUs, summing to 40 s.", "r²SCAN+rVV10 single point with band energies, 4 runs (9 atoms, 18 k-points, cell with vacuum): from 8 s (bands at 37 k-points) to 25 s (bands at 65 k-points) on 16 vCPUs, summing to 64 s.", "HSE06 single point with band energies (9 atoms, 10 k-points, bands at 6 k-points, cell with vacuum): 17 s on 32 vCPUs (AMD EPYC).", "HSE06 single point with band energies (9 atoms, 25 k-points, bands at 4 k-points): 8 s on 16 vCPUs (AMD EPYC).", "r²SCAN+rVV10+SOC single point with band energies, 2 runs (9 atoms, 10 k-points, cell with vacuum): 11 s (with a search for the band edges over many further k-points) and 15 s (bands at 13 k-points) on 16 vCPUs (AMD EPYC).", "Together these used 59 vCPU-minutes."]}}